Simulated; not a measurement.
{"material": "amorphous Sc₀.₇Zn₀.₃O₁.₃₅ on monolayer WS₂", "family": "amorphous insulators on monolayer channels", "design": {"channel": "WS2", "host": "Sc", "guest": "Zn", "share": 0.3, "nitrogen": 0}, "what": "one periodic stack of amorphous Sc₀.₇Zn₀.₃O₁.₃₅ and monolayer WS₂, with two interfaces", "formula": "Sc38W12Zn16H8O77S24", "method": "A stack is periodic, with one perfect trigonal prismatic sheet of 12 formula units between the two faces of a film of the insulator. The film was melted and quenched alone by the learned potential PET-MAD, with every mass set to 25 u, and four hydrogens on each face, which extra anions balance (two H₂O in an oxide). Restraints kept it within 21 Å, the anions apart, and each hydrogen on an anion near its face. That potential, with D3's dispersion, laid the sheet on the film and set the stack's height. Then r²SCAN+rVV10 relaxed its atoms for up to about eight steps at Γ, and r²SCAN at one other k-point lined up the sheet and the film's middle by the potentials at their atoms. The insulator's edges are medians over 6 cells of the glass alone, which PET-MAD quenched and r²SCAN relaxed. They are from PBE0 with 1/ε∞ of exact exchange, in one snapshot of PET-MAD's zero-point and 300 K vibrations. The sheet is cut from the 2H crystal, as r²SCAN+rVV10 relaxes that. Its edges are the free sheet's in HSE06, each moved as spin–orbit coupling moves r²SCAN's. The code is our DFT code, but for the crystal, the spin–orbit shifts and the glass's ε∞, which are VASP's.", "check_against_measurements": {"summary": "This method failed its check, against 20 barriers for holes by photoemission on MoS₂ and WS₂ of one or more layers. A change of insulator was 1.31 eV off (root mean square), where 0.5 was allowed and predicting no change gives 1.28. The values were 1.0 eV off, and the worst, one each of TiO₂ and ZnO, 2.5 eV. Three changes of channel on silica were 0.95 eV off, against 0.57. Six conduction edges by internal photoemission were from 0.4 eV too low to 1.4 eV too high. These figures are from before hydrogen was tethered to the anions in the melt. The channel's gap, which the barrier for electrons subtracts, is unchecked, as are the density, the permittivity and the bonds.", "properties": {}}, "caveats": ["The barriers rest on the dipoles of the film's faces, which the potential and the assumed amount of hydrogen set, and the standard errors leave that out. The potential feels no long-range field, and nothing keeps a film unpolarised. So a stack's barriers are for the film's middle, between faces whose own can differ by 2 eV. An insulator that is grown on a sheet may meet it quite differently, and its screening of the sheet's gap isn't included.", "A stack has a gap if r²SCAN gives it over 0.3 eV at its one k-point. The others are averaged in, and the mean is unsound if they are the majority.", "By our own rule, a cell is partly crystallised if its cations' strongest Bragg peak is over half a perfect crystal's. Glassy ones have 0.15 to 0.4 of it, and some lie between.", "The hybrid's gaps of these glasses can miss those of real films by about 2 eV either way. Silica's is 9.9 eV against a measured 8.9 (Afanas'ev and Stesmans, 2000).", "The quick quench leaves defects in some films, such as molecules of water, or silicon with under four anions."], "this_stack": {"electron_barrier_ev": 1.999, "hole_barrier_ev": 1.138, "r2scan_gap_at_one_k_point_ev": 2.2}, "mean_of_all_stacks": {"electron_barrier_ev": 2.009, "hole_barrier_ev": 1.124, "percent_with_a_gap": 100.0}, "partly_crystallised": false, "strongest_bragg_peak_of_the_cations": 0.338, "closest_pair_across_without_hydrogen": {"atoms": "S–Zn", "angstrom": 2.51}, "hydrogens_on_no_anion": 0, "quench_ps": 15.3, "structure_from_learned_potential": {"lattice_angstrom": [[10.97, 0.0, 0.0], [-5.485, 9.5, 0.0], [0.0, 0.0, 22.896]], "sites_fractional": [["W", 0.1766, 0.6913, 0.0563], ["S", 0.8436, 0.3562, 0.9877], ["S", 0.846, 0.3584, 0.1237], ["W", 0.3468, 0.0258, 0.0573], ["S", 0.0116, 0.692, 0.9872], ["S", 0.0098, 0.6903, 0.1242], ["W", 0.1788, 0.1927, 0.0555], ["S", 0.8441, 0.8571, 0.9878], ["S", 0.8447, 0.8574, 0.1248], ["W", 0.3444, 0.5248, 0.0553], ["S", 0.0121, 0.1897, 0.9879], ["S", 0.0111, 0.1913, 0.1236], ["W", 0.5104, 0.8571, 0.0576], ["S", 0.1789, 0.5258, 0.9879], ["S", 0.1765, 0.5236, 0.1235], ["W", 0.5126, 0.3581, 0.056], ["S", 0.1806, 0.0245, 0.9887], ["S", 0.1783, 0.0275, 0.123], ["W", 0.6784, 0.691, 0.0562], ["S", 0.3457, 0.3583, 0.987], ["S", 0.3446, 0.359, 0.1231], ["W", 0.8438, 0.023, 0.0562], ["S", 0.5119, 0.6923, 0.9881], ["S", 0.51, 0.6886, 0.1241], ["W", 0.6776, 0.19, 0.0567], ["S", 0.3454, 0.8587, 0.9891], ["S", 0.3426, 0.8572, 0.1258], ["W", 0.8452, 0.5249, 0.0554], ["S", 0.5118, 0.1903, 0.9881], ["S", 0.5133, 0.1933, 0.1252], ["W", 0.0105, 0.8568, 0.0562], ["S", 0.6777, 0.5246, 0.9875], ["S", 0.6794, 0.5247, 0.1239], ["W", 0.0116, 0.3574, 0.0553], ["S", 0.6752, 0.0215, 0.9894], ["S", 0.6789, 0.0247, 0.1254], ["O", 0.0182, 0.1185, 0.5485], ["O", 0.3613, 0.5235, 0.7272], ["Zn", 0.0389, 0.4999, 0.686], ["O", 0.7353, 0.9593, 0.5642], ["Sc", 0.482, 0.4504, 0.5321], ["O", 0.176, 0.6081, 0.416], ["O", 0.9263, 0.0489, 0.3317], ["O", 0.7345, 0.693, 0.813], ["O", 0.8253, 0.1385, 0.8859], ["Zn", 0.3341, 0.4218, 0.2303], ["O", 0.6466, 0.5515, 0.4583], ["O", 0.9254, 0.674, 0.395], ["O", 0.8443, 0.8428, 0.458], ["Zn", 0.7114, 0.9745, 0.754], ["Sc", 0.6595, 0.6279, 0.2886], ["Sc", 0.9936, 0.1489, 0.8466], ["O", 0.9079, 0.2082, 0.446], ["Zn", 0.9098, 0.8241, 0.843], ["O", 0.6637, 0.0474, 0.3426], ["O", 0.571, 0.4656, 0.743], ["O", 0.3326, 0.9498, 0.4438], ["O", 0.4778, 0.2819, 0.455], ["Zn", 0.2148, 0.0682, 0.8397], ["O", 0.1709, 0.9784, 0.756], ["O", 0.6279, 0.446, 0.3503], ["O", 0.2874, 0.3443, 0.5763], ["O", 0.5094, 0.4469, 0.2474], ["O", 0.9675, 0.362, 0.6152], ["Sc", 0.9479, 0.9031, 0.3801], ["O", 0.2538, 0.5305, 0.2541], ["Sc", 0.8861, 0.5538, 0.319], ["Zn", 0.387, 0.3024, 0.7675], ["O", 0.8375, 0.3738, 0.3716], ["Sc", 0.9902, 0.4283, 0.4335], ["Sc", 0.5385, 0.617, 0.7858], ["O", 0.5353, 0.5254, 0.6213], ["O", 0.3571, 0.8311, 0.3405], ["Sc", 0.5073, 0.2866, 0.2862], ["O", 0.7427, 0.1005, 0.6831], ["Sc", 0.8654, 0.1981, 0.3497], ["O", 0.403, 0.1993, 0.8328], ["O", 0.3603, 0.0886, 0.2591], ["Sc", 0.1061, 0.2434, 0.4812], ["O", 0.4636, 0.9731, 0.5549], ["O", 0.2805, 0.0943, 0.523], ["O", 0.323, 0.2409, 0.684], ["Zn", 0.1419, 0.2122, 0.3414], ["Sc", 0.8898, 0.15, 0.6184], ["Sc", 0.8094, 0.4034, 0.5826], ["Zn", 0.0618, 0.0814, 0.735], ["O", 0.0289, 0.1135, 0.658], ["O", 0.2263, 0.5746, 0.647], ["Sc", 0.7578, 0.2749, 0.7356], ["Sc", 0.5022, 0.8148, 0.5478], ["O", 0.6267, 0.7802, 0.2497], ["Sc", 0.2558, 0.6118, 0.3324], ["O", 0.3812, 0.5712, 0.8424], ["Zn", 0.0749, 0.363, 0.2585], ["O", 0.6215, 0.1605, 0.4509], ["O", 0.7185, 0.1932, 0.5667], ["O", 0.1592, 0.9328, 0.6208], ["Sc", 0.3781, 0.7227, 0.699], ["O", 0.5, 0.6439, 0.5131], ["Sc", 0.2096, 0.4497, 0.7883], ["Sc", 0.2845, 0.1052, 0.4276], ["O", 0.9864, 0.6984, 0.8247], ["Zn", 0.1374, 0.7875, 0.7655], ["Sc", 0.5557, 0.0387, 0.6398], ["Sc", 0.3196, 0.0469, 0.6904], ["O", 0.8406, 0.6677, 0.2663], ["Zn", 0.1817, 0.082, 0.2323], ["Sc", 0.5051, 0.9668, 0.3997], ["O", 0.5891, 0.8914, 0.4579], ["O", 0.2128, 0.6544, 0.7773], ["O", 0.1782, 0.2504, 0.7946], ["Zn", 0.8859, 0.9266, 0.5334], ["O", 0.9874, 0.6105, 0.584], ["O", 0.5289, 0.7946, 0.6347], ["Sc", 0.7908, 0.5904, 0.7534], ["O", 0.791, 0.4237, 0.7949], ["O", 0.0394, 0.0006, 0.875], ["Sc", 0.7346, 0.093, 0.4949], ["Sc", 0.6864, 0.3749, 0.4276], ["O", 0.8527, 0.4622, 0.4858], ["O", 0.0842, 0.8797, 0.2357], ["Sc", 0.9885, 0.5174, 0.8168], ["Sc", 0.237, 0.8873, 0.2886], ["O", 0.7215, 0.3649, 0.2575], ["Sc", 0.2461, 0.8938, 0.5373], ["O", 0.4569, 0.1517, 0.619], ["O", 0.0686, 0.4026, 0.8635], ["Sc", 0.5481, 0.3511, 0.6593], ["O", 0.8923, 0.0206, 0.7825], ["O", 0.7267, 0.7752, 0.3552], ["Zn", 0.3871, 0.7489, 0.8296], ["O", 0.5383, 0.7986, 0.7634], ["O", 0.0986, 0.6586, 0.3097], ["O", 0.804, 0.7328, 0.6867], ["Sc", 0.3099, 0.5732, 0.4662], ["Zn", 0.7189, 0.9248, 0.3068], ["O", 0.8802, 0.2481, 0.2606], ["Sc", 0.1463, 0.7751, 0.407], ["Sc", 0.1271, 0.5452, 0.5725], ["O", 0.3144, 0.3886, 0.4635], ["O", 0.3428, 0.2494, 0.3526], ["O", 0.8341, 0.7456, 0.5698], ["Sc", 0.677, 0.7264, 0.6257], ["O", 0.3799, 0.9157, 0.8466], ["O", 0.289, 0.7082, 0.5294], ["O", 0.4311, 0.6038, 0.388], ["O", 0.0994, 0.1015, 0.4232], ["O", 0.0913, 0.3646, 0.3559], ["O", 0.5349, 0.1742, 0.7224], ["O", 0.0779, 0.7973, 0.487], ["O", 0.6785, 0.1141, 0.8007], ["O", 0.6126, 0.3772, 0.5616], ["O", 0.1134, 0.43, 0.5014], ["O", 0.7536, 0.405, 0.6687], ["O", 0.1683, 0.24, 0.2521], ["O", 0.378, 0.902, 0.6869], ["Zn", 0.3297, 0.4432, 0.6501], ["Sc", 0.1873, 0.1423, 0.6001], ["O", 0.9968, 0.6501, 0.708], ["O", 0.1541, 0.9359, 0.3585], ["Sc", 0.4541, 0.4249, 0.3988], ["O", 0.9943, 0.3802, 0.7535], ["Sc", 0.5065, 0.1749, 0.5294], ["Zn", 0.501, 0.1082, 0.8079], ["Sc", 0.9728, 0.7501, 0.6373], ["Sc", 0.6361, 0.733, 0.4349], ["Sc", 0.871, 0.6669, 0.4868], ["H", 0.7311, 0.407, 0.2195], ["H", 0.8181, 0.2881, 0.2527], ["H", 0.984, 0.8067, 0.2425], ["H", 0.5775, 0.788, 0.2166], ["H", 0.121, 0.4402, 0.8994], ["H", 0.8392, 0.2215, 0.9059], ["H", 0.374, 0.927, 0.8881], ["H", 0.7316, 0.1238, 0.8388]]}, "structure_after_r2scan": {"lattice_angstrom": [[10.97, 0.0, 0.0], [-5.485, 9.5, 0.0], [0.0, 0.0, 22.896]], "sites_fractional": [["W", 0.1811, 0.7324, 0.0554], ["S", 0.848, 0.3966, 0.9863], ["S", 0.8516, 0.4006, 0.123], ["W", 0.3515, 0.0672, 0.0572], ["S", 0.0161, 0.7339, 0.9859], ["S", 0.0133, 0.7297, 0.1232], ["W", 0.1835, 0.2329, 0.0557], ["S", 0.849, 0.8991, 0.9872], ["S", 0.8492, 0.8979, 0.1248], ["W", 0.3489, 0.5662, 0.0546], ["S", 0.0171, 0.2295, 0.9875], ["S", 0.0166, 0.2334, 0.1241], ["W", 0.5153, 0.8987, 0.0573], ["S", 0.1834, 0.5675, 0.9864], ["S", 0.1815, 0.5655, 0.1232], ["W", 0.5174, 0.3994, 0.0553], ["S", 0.186, 0.0663, 0.9882], ["S", 0.1827, 0.0668, 0.1238], ["W", 0.6828, 0.7322, 0.0555], ["S", 0.3498, 0.3987, 0.9864], ["S", 0.35, 0.4007, 0.1228], ["W", 0.8487, 0.0648, 0.0563], ["S", 0.5163, 0.7343, 0.9869], ["S", 0.5144, 0.7298, 0.1235], ["W", 0.6824, 0.2313, 0.0563], ["S", 0.3504, 0.901, 0.9888], ["S", 0.3468, 0.8972, 0.1256], ["W", 0.8493, 0.5657, 0.054], ["S", 0.5164, 0.2314, 0.9874], ["S", 0.518, 0.2347, 0.1252], ["W", 0.0156, 0.8985, 0.0556], ["S", 0.6818, 0.5659, 0.986], ["S", 0.6843, 0.5659, 0.1235], ["W", 0.0167, 0.3986, 0.0545], ["S", 0.6796, 0.0626, 0.989], ["S", 0.683, 0.0655, 0.1258], ["O", 0.011, 0.1063, 0.5489], ["O", 0.358, 0.5123, 0.7267], ["Zn", 0.0314, 0.4878, 0.6843], ["O", 0.7288, 0.9374, 0.5661], ["Sc", 0.478, 0.4361, 0.5307], ["O", 0.1718, 0.5949, 0.4146], ["O", 0.926, 0.0372, 0.3311], ["O", 0.7281, 0.6822, 0.8154], ["O", 0.8286, 0.1515, 0.887], ["Zn", 0.3353, 0.4154, 0.2319], ["O", 0.6441, 0.5381, 0.458], ["O", 0.9247, 0.6605, 0.3956], ["O", 0.8421, 0.8303, 0.458], ["Zn", 0.7049, 0.9605, 0.755], ["Sc", 0.6588, 0.6154, 0.2888], ["Sc", 0.9807, 0.1303, 0.8469], ["O", 0.9068, 0.1961, 0.4447], ["Zn", 0.9066, 0.8227, 0.8409], ["O", 0.662, 0.0332, 0.3436], ["O", 0.5802, 0.4686, 0.7391], ["O", 0.3311, 0.9407, 0.4445], ["O", 0.4764, 0.2692, 0.4546], ["Zn", 0.212, 0.0791, 0.8376], ["O", 0.1781, 0.9782, 0.7566], ["O", 0.6262, 0.4361, 0.3496], ["O", 0.2811, 0.3354, 0.5741], ["O", 0.509, 0.435, 0.2459], ["O", 0.9682, 0.3483, 0.614], ["Sc", 0.9463, 0.8907, 0.3798], ["O", 0.2523, 0.5226, 0.2529], ["Sc", 0.8879, 0.5438, 0.3188], ["Zn", 0.4609, 0.2978, 0.777], ["O", 0.8346, 0.3611, 0.3712], ["Sc", 0.9862, 0.4159, 0.4336], ["Sc", 0.5322, 0.6045, 0.7862], ["O", 0.5361, 0.5168, 0.6188], ["O", 0.3537, 0.8212, 0.3423], ["Sc", 0.5073, 0.2764, 0.2858], ["O", 0.7386, 0.0878, 0.6848], ["Sc", 0.8634, 0.186, 0.3495], ["O", 0.4066, 0.1866, 0.8449], ["O", 0.3604, 0.0785, 0.259], ["Sc", 0.1037, 0.2316, 0.4821], ["O", 0.4611, 0.9577, 0.5529], ["O", 0.2839, 0.0866, 0.5254], ["O", 0.3276, 0.2333, 0.676], ["Zn", 0.1404, 0.2, 0.3423], ["Sc", 0.8878, 0.138, 0.6195], ["Sc", 0.8097, 0.3872, 0.5818], ["Zn", 0.0571, 0.0678, 0.736], ["O", 0.0268, 0.101, 0.6593], ["O", 0.2206, 0.5692, 0.648], ["Sc", 0.7524, 0.2653, 0.7378], ["Sc", 0.4955, 0.7962, 0.5458], ["O", 0.6259, 0.7683, 0.2496], ["Sc", 0.256, 0.6028, 0.3323], ["O", 0.372, 0.5516, 0.8425], ["Zn", 0.0738, 0.3528, 0.26], ["O", 0.6218, 0.1476, 0.4521], ["O", 0.7218, 0.176, 0.5662], ["O", 0.162, 0.9223, 0.6206], ["Sc", 0.3716, 0.7107, 0.7004], ["O", 0.4944, 0.6278, 0.5109], ["Sc", 0.2031, 0.4285, 0.7862], ["Sc", 0.2831, 0.0951, 0.4285], ["O", 0.9848, 0.6966, 0.8225], ["Zn", 0.1426, 0.7875, 0.7662], ["Sc", 0.558, 0.0107, 0.636], ["Sc", 0.3272, 0.0439, 0.6898], ["O", 0.8418, 0.6593, 0.2678], ["Zn", 0.1833, 0.0758, 0.2352], ["Sc", 0.5043, 0.956, 0.4014], ["O", 0.5878, 0.8779, 0.4584], ["O", 0.2103, 0.6452, 0.775], ["O", 0.1598, 0.229, 0.798], ["Zn", 0.8849, 0.9129, 0.5339], ["O", 0.9863, 0.5963, 0.5849], ["O", 0.5217, 0.7831, 0.6341], ["Sc", 0.7962, 0.5936, 0.7549], ["O", 0.7911, 0.4199, 0.7938], ["O", 0.0363, 0.9936, 0.8781], ["Sc", 0.7355, 0.0771, 0.4946], ["Sc", 0.6843, 0.3631, 0.4271], ["O", 0.8491, 0.4489, 0.4859], ["O", 0.0863, 0.8747, 0.234], ["Sc", 0.9936, 0.5176, 0.8118], ["Sc", 0.2353, 0.8764, 0.2892], ["O", 0.7213, 0.355, 0.2579], ["Sc", 0.2438, 0.8823, 0.538], ["O", 0.476, 0.1391, 0.6228], ["O", 0.0691, 0.4074, 0.8623], ["Sc", 0.552, 0.3445, 0.6553], ["O", 0.8825, 0.9939, 0.7843], ["O", 0.726, 0.7625, 0.3556], ["Zn", 0.3776, 0.7272, 0.8305], ["O", 0.5324, 0.7847, 0.7652], ["O", 0.0993, 0.6504, 0.3082], ["O", 0.8066, 0.7288, 0.6856], ["Sc", 0.3052, 0.5581, 0.4645], ["Zn", 0.7188, 0.9124, 0.3073], ["O", 0.8792, 0.2379, 0.26], ["Sc", 0.1463, 0.7646, 0.4077], ["Sc", 0.1273, 0.5319, 0.5727], ["O", 0.3109, 0.3737, 0.4614], ["O", 0.3419, 0.2367, 0.3518], ["O", 0.8335, 0.7316, 0.5693], ["Sc", 0.6774, 0.7201, 0.6247], ["O", 0.3653, 0.8893, 0.8481], ["O", 0.2847, 0.6948, 0.5268], ["O", 0.4277, 0.5911, 0.3864], ["O", 0.0972, 0.0896, 0.4235], ["O", 0.0896, 0.3532, 0.3546], ["O", 0.5244, 0.182, 0.7349], ["O", 0.0763, 0.7875, 0.4873], ["O", 0.6714, 0.099, 0.8021], ["O", 0.6106, 0.363, 0.5615], ["O", 0.1106, 0.4174, 0.5002], ["O", 0.7525, 0.3852, 0.6676], ["O", 0.1692, 0.2338, 0.2525], ["O", 0.3902, 0.9016, 0.6916], ["Zn", 0.3321, 0.4235, 0.6521], ["Sc", 0.1847, 0.1331, 0.6005], ["O", 0.9951, 0.6413, 0.7094], ["O", 0.1514, 0.9238, 0.3584], ["Sc", 0.4523, 0.4129, 0.3977], ["O", 0.9887, 0.3674, 0.7521], ["Sc", 0.5075, 0.1607, 0.5298], ["Zn", 0.4885, 0.0781, 0.8152], ["Sc", 0.9728, 0.7397, 0.6372], ["Sc", 0.6345, 0.7194, 0.4348], ["Sc", 0.8691, 0.6539, 0.4867], ["H", 0.7316, 0.4003, 0.2206], ["H", 0.8172, 0.2783, 0.2527], ["H", 0.9871, 0.8034, 0.243], ["H", 0.5623, 0.7707, 0.2216], ["H", 0.1326, 0.4515, 0.8946], ["H", 0.86, 0.2486, 0.896], ["H", 0.3376, 0.8959, 0.8875], ["H", 0.7272, 0.1181, 0.8398]]}, "definitions": "The barrier for holes is the channel's valence edge less the insulator's, and that for electrons is the insulator's conduction edge less the channel's. By our own rule, the glass's valence edge passes over one filled level for every 20 anions, which in oxides usually puts it 0.2 to 0.7 eV under the highest, and with nitrogen can put it further. Its conduction edge passes over up to as many empty levels that are spread over fewer than ten atoms.", "run_times": ["r²SCAN and HSE06 on the channel in our DFT code, 2 runs (3 to 12 atoms): 22 to 28 s each on 16 vCPUs (AMD EPYC, Intel Xeon).", "melt, quench and vibrations of the glass with PET-MAD, 6 runs (115 atoms): 2,001 to 2,467 s each on 4 vCPUs (AMD EPYC).", "r²SCAN relaxation of the glass in our DFT code, 6 runs (115 atoms): 135 to 514 s each on 16 vCPUs (AMD EPYC, Intel Xeon).", "levels of the glass in our DFT code, once with HSE06 and twice with dielectric-dependent PBE0, 6 runs (115 atoms): 299 to 653 s each on 16 vCPUs (AMD EPYC, Intel Xeon).", "melt and quench of the film with PET-MAD, 16 runs (139 atoms): 829 to 2,137 s each on 4 vCPUs (AMD EPYC, Intel Xeon).", "relaxation of the sheet on the film with PET-MAD and D3, 16 runs (175 atoms): 298 to 746 s each on 4 vCPUs (AMD EPYC, Intel Xeon).", "r²SCAN+rVV10 relaxation of the stack in our DFT code, 16 runs (175 atoms): 51 to 235 s each on 16 vCPUs (AMD EPYC, Intel Xeon)."]}